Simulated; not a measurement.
{"formula": "Li2ThSnBr8", "space_group": "P-1", "property": "Bader charges", "method": {"name": "r²SCAN+rVV10, with Bader's analysis of the density", "program": "our DFT code", "known_error": "In our tests on over 100 crystals, our DFT code's and VASP's mean charges of an element differed by 0.01 e in the median, and by about 0.3 e at most, in perchlorates, where our DFT code's match a calculation with all the electrons."}, "notes": ["Sites are numbered by element in the order of the structure's list, and are given only where an element's atoms differ by 0.05 e or more.", "A Bader charge is not an oxidation state: in a salt it's usually smaller, and in an alloy it also counts how the atoms share the space.", "Our own script averages the atoms' charges, and gives any maximum of the density on a bond between two like atoms of a non-metal or metalloid to those atoms.", "The values leave out spin–orbit coupling.", "The remaining notes are on the crystal's structure and ground state.", "The gap of a halide in r²SCAN+rVV10 is typically 25 to 35% too narrow, by our tests."], "values": {"mean_charges_e": {"Li": 0.9, "Th": 2.45, "Sn": 1.22, "Br": -0.68}, "charges_of_unlike_sites_e": {"Br1": -0.61, "Br2": -0.68, "Br3": -0.68, "Br4": -0.77}, "mean_basin_volumes_Å3": {"Li": 3.9, "Th": 21.4, "Sn": 23.6, "Br": 41.1}}, "structure": {"cell": {"a": 6.787, "b": 6.912, "c": 8.781, "alpha": 72.38, "beta": 89.91, "gamma": 78.11}, "sites": [["Li", "2i", 0.4569, 0.354, 0.6721], ["Th", "1a", 0, 0, 0], ["Sn", "1b", 0, 0, 0.5], ["Br", "2i", 0.1177, 0.2385, 0.1822], ["Br", "2i", 0.0978, 0.2646, 0.697], ["Br", "2i", 0.39, 0.748, 0.0466], ["Br", "2i", 0.407, 0.741, 0.5651]], "relaxed_in": "r²SCAN+rVV10", "starting_structure": "a calculated one from the Alexandria database"}, "ground_state": {"method": "r²SCAN+rVV10", "program": "our DFT code", "energy_above_hull_meV_per_atom": 60, "magnetic_order": "none"}, "run_times": {"this_property": ["Our DFT code, r²SCAN+rVV10 single point with Bader charges (12 atoms, 120 k-points): 21 s on 16 vCPUs (Intel Xeon)."]}}